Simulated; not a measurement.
{"formula": "MgZnPtO4", "space_group": "Imma", "property": "relaxed structure and formation energy", "method": {"name": "r²SCAN", "program": "our DFT code", "known_error": "On oxides and halides in our tests, it missed measured formation enthalpies by 0.07 eV per atom and volumes by 1% on average. Its competing phases and elements may have used any of our builds. Put on one zero, their energies agreed within 0.13 meV per atom in nine of ten, but about one magnetic run in fifty ended in another state."}, "notes": ["A learned potential took the relaxation's first steps, and DFT finished it. No distortion of lower symmetry was looked for, except any that an order of spins or orbitals brings, so the crystal may be unstable against one.", "The values with spin–orbit coupling rest on a further run, with no atom moved. All the others leave it out. In our tests on six compounds, our DFT code and VASP differed by 0.01 eV per atom on average in the coupling's effect on the formation energy.", "The hull is built from a list of measured and predicted phases of these elements, in the same method. Most of those were relaxed by a learned potential and then loosely by DFT, which in a few left the potential's cell as it was.", "In our tests the cohesive energies of 22 transition metals missed by 0.4 eV per atom on average, and a compound carries its elements' errors in proportion.", "A label such as O1 counts that element's sites, in the structure's order.", "The formation energy is relative to hcp Mg, hcp Zn, fcc Pt and O₂ molecules.", "Our list of phases has no other structure of this formula, so none was compared.", "The gap of an oxide of Zn, Cd, In or tetravalent Sn in r²SCAN is often half the real one."], "structure": {"cell": {"a": 5.913, "b": 6.125, "c": 8.488}, "sites": [["Mg", "4c", 0.25, 0.25, 0.25], ["Zn", "4e", 0, 0.25, 0.6479], ["Pt", "4a", 0, 0, 0], ["O", "8h", 0, 0.0215, 0.2384], ["O", "8i", 0.2263, 0.25, 0.0025]], "relaxed_in": "r²SCAN", "before_relaxation": {"source": "a calculated one from the Alexandria database", "space_group": "Imma", "cell": {"a": 5.997, "b": 6.21, "c": 8.622}, "sites": [["Mg", "4c", 0.25, 0.25, 0.25], ["Zn", "4e", 0, 0.25, 0.6499], ["Pt", "4a", 0, 0, 0], ["O", "8h", 0, 0.0226, 0.2379], ["O", "8i", 0.2261, 0.25, 0.0031]]}}, "values": {"formation_energy_eV_per_atom": -1.646, "energy_above_hull_meV_per_atom": 0, "cohesive_energy_eV_per_atom": 4.54, "band_gap_eV": 1.36, "gap_is_direct": true, "least_direct_gap_eV": 1.36, "density_g_per_cm3": 7.53, "volume_Å3_per_atom": 10.98, "magnetic_order": "none", "formation_energy_with_spin_orbit_eV_per_atom": -1.659, "band_gap_with_spin_orbit_eV": 1.43, "least_direct_gap_with_spin_orbit_eV": 1.43, "dimensions_of_bonding": 3, "is_polar": false, "nearest_neighbours_Å": {"Zn–O": 1.92, "Pt–O": 2.03, "Mg–O": 2.04}, "neighbours": {"Mg": "6 O (4 at 2.04 and 2 at 2.11 Å) [MgO₆ octahedron, angles 84 to 96°]", "Zn": "4 O (2 at 1.92 and 2 at 2.06 Å) [ZnO₄ tetrahedron, angles 103 to 120°]", "Pt": "6 O at 2.03 Å [PtO₆ octahedron, angles 82 to 98°]", "O1": "1 Zn at 1.92 Å, 1 Pt at 2.03 Å and 2 Mg at 2.04 Å", "O2": "2 Pt at 2.03 Å, 1 Zn at 2.06 Å and 1 Mg at 2.11 Å"}, "shortest_distances_of_other_pairs_Å": {"Mg–Mg": 2.96, "Mg–Pt": 3.01, "Pt–Pt": 3.06, "Zn–Pt": 3.36, "Zn–Zn": 3.43, "Mg–Zn": 3.51}, "lowest_mixture_of_other_formulas": [{"formula": "Mg2PtO4", "space_group": "C2", "share_of_atoms": 0.5, "formation_energy_eV_per_atom": -2.009, "structure_is_by_analogy": true}, {"formula": "Zn2PtO4", "space_group": "P4_322", "share_of_atoms": 0.5, "formation_energy_eV_per_atom": -1.233, "structure_is_by_analogy": true}], "energy_above_that_mixture_meV_per_atom": -25}, "notes_on_the_results": {"notes": ["Through its 6 O, Mg shares edges with 2 Mg and 4 Pt, and corners with 6 Zn. Through its 4 O, Zn shares corners with 6 Mg and 6 Pt. Through its 6 O, Pt shares edges with 4 Mg and 2 Pt, and corners with 6 Zn.", "The relaxed crystal is itself among the listed phases, one from Alexandria.", "No moments survive from a start with parallel spins.", "The band gap is direct, at the zone-boundary point k = (0, 0, 1). Here k is in the reciprocal axes of the conventional cell."]}, "run_times": {"relaxation_and_ground_state": ["The learned potential PET-MAD, first guess at the structure, which DFT may not use (14 atoms): 8 s on 4 vCPUs (AMD EPYC).", "Our DFT code, r²SCAN single point, 3 runs (14 atoms): from 7 s (4×4×4 k-mesh, spin-polarised) to 19 s (288 k-points) on 4 vCPUs, summing to 34 s.", "Our DFT code, r²SCAN relaxation (14 atoms, 4×4×4 k-mesh, 5 steps): 14 s on 4 vCPUs (Intel Xeon Platinum 8259CL).", "Our DFT code, r²SCAN single point with band energies, 3 runs (14 atoms, 4×4×4 k-mesh): from 10 s (bands at 92 k-points) to 13 s (bands at 31 k-points) on 4 vCPUs, summing to 35 s.", "Our DFT code, r²SCAN+SOC single point with band energies (14 atoms, 48 k-points, bands at 10 k-points): 11 s on 4 vCPUs (Intel Xeon 6975P-C).", "Together these used 6.8 vCPU-minutes."]}}